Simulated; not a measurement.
{"formula": "SrCu2O4", "space_group": "I4_1/a", "property": "point defect", "of": {"defect": "La on Sr's site"}, "method": {"name": "DD-RSH-CAM supercell at one k-point, with the atoms held where r²SCAN left them after a search in PBEsol, and corrected for its size", "program": "VASP 6.6.1, with our DFT code for the band gap and the permittivities, and pydefect 0.10.1 for the correction", "known_error": "Seventeen donors' levels were 0.19 eV from measured ones on average, but the six deeper than 0.1 eV were 0.4 off and the worst 1.7."}, "notes": ["Charges from +1 to −1 were calculated, in a supercell of 70 atoms whose images lie 9.5 Å apart. There, at one mean-value k-point, away from Γ, VASP relaxed ten defect structures with PBEsol, and then, with r²SCAN, the best at each charge that the defect held. A relaxation stops, often at its first step in the second functional, once it is predicted to gain under 4 meV more in the first or 8 meV in the second, and that gain is counted. One that runs out of steps may have up to 50 meV left. The size correction (after Kumagai and Oba) uses a static permittivity of 9.6 to 14.7 by axis.", "VASP then ran DD-RSH-CAM on two of the defect's structures and on the perfect cell, with the atoms held. Those are the states that were stable in r²SCAN or might become so, with any other spin that lay lowest in PBEsol but that neither of the two could hold, and the hybrid hasn't tested any other charge. The valence-band top is the perfect cell's highest level, moved by r²SCAN's step from its k-point to the true top, and the gap of 3.1 eV is DD-RSH-CAM's by our DFT code. DD-RSH-CAM's share of exact exchange falls from 100% at short range to 13% at long range, which is the inverse of the crystal's electronic permittivity, and is half way between at 0.4 Å. In our tests DD-RSH-CAM gives Cu₂O its measured gap, but makes those of CuCl, CuBr and CuI 0.5 to 0.8 eV too wide.", "Only the nearest neighbours are listed, so longer bonds may be left out.", "The remaining notes are on the crystal's structure and ground state.", "In our tests on oxides and fluorides of Cu or Ag that is beyond divalent, the gap in r²SCAN was typically 45 to 65% narrower than HSE06's, which may itself be too wide."], "caution": "Some of these results are doubtful; see the notes after them.", "values": {"host_band_gap_eV": 3.09, "stable_charges": null, "transition_levels": null}, "structure": {"origin_choice": 2, "cell": {"a": 5.954, "c": 9.464}, "sites": [["Sr", "4a", 0, 0.25, 0.125], ["Cu", "8d", 0, 0, 0.5], ["O", "16f", 0.1426, 0.0103, 0.3283]], "relaxed_in": "r²SCAN", "starting_structure": "a calculated one, made by putting other elements into a structure from the Materials Project or the Crystallography Open Database and relaxing it with the learned potential PET-OMat"}, "ground_state": {"method": "r²SCAN", "program": "our DFT code", "energy_above_hull_meV_per_atom": 0, "magnetic_order": "none"}, "notes_on_the_results": {"notes": ["The defect seems to be neutral at every Fermi level, with no level found in the gap. No positive state was found to be stable in the gap. No negative state was found to be stable in the gap.", "Counting from the valence-band top, the study from r²SCAN's energies, in HSE06's gap of 2.3 eV, has (+1/0) not settled.", "At a charge of 0, with one unpaired electron, it has 8 O at 2.48 to 2.53 Å, where Sr had 8 O at 2.54 to 2.60 Å.", "At a charge of 0, DD-RSH-CAM leaves a force of 1.4 eV/Å, net of any in the perfect cell, on an atom, so that state might gain up to some tenths of an eV by relaxing.", "Where La has a partly filled d or f shell, its levels are less sure, since its structures and spins come from semilocal functionals, and a hybrid too can misplace such a shell. At a charge of 0 the host's own atoms have taken moments in the hybrid, which the runs without spin lack. That can make it far too stable, so these levels and energies can't be trusted. At a charge of −1 the extra electrons spread widely from each of the search's usual starting structures that settled in PBEsol, whose conduction band lies too low. So four distorted starting structures were relaxed again at a k-point where that band lies 0.07 eV higher. None gave a settled structure with those electrons localised in the gap. A DX centre isn't ruled out."]}, "run_times": {"this_property": ["Our DFT code, r²SCAN DFPT permittivity and Born charges with their ground state (14 atoms, 128 k-points, further k-points of its own for the field's response): 12 s on 16 vCPUs (AMD EPYC).", "Our DFT code, RPA@r²SCAN dielectric matrix at one q-point with its ground state (14 atoms, 4 k-points, 700 empty bands, 150 eV screening cutoff): 9 s on 16 vCPUs (AMD EPYC).", "Our DFT code, DD-RSH-CAM single point (14 atoms, 5×5×5 k-mesh): 88 s on 16 vCPUs (Intel Xeon).", "Our DFT code, DD-RSH-CAM's screened stand-in single point with band energies (14 atoms, 5×5×5 k-mesh, bands at 1 k-point): 1.7 min on 16 vCPUs (Intel Xeon).", "Our DFT code, r²SCAN single point (14 atoms, 4×4×4 k-mesh): 5 s on 4 vCPUs (Intel Xeon 6975P-C).", "Our DFT code, HSE06 single point with band energies (14 atoms, 5×5×5 k-mesh, bands at 1 k-point): 53 s on 16 vCPUs (Intel Xeon).", "Our DFT code, r²SCAN single point with band energies (14 atoms, 5×5×5 k-mesh, bands at 4 k-points): 5 s on 4 vCPUs (AMD EPYC).", "Our DFT code, r²SCAN DFPT Γ-point phonons, permittivity and Born charges with their ground state (14 atoms, 128 k-points, further k-points of its own for the field's response): 48 s on 16 vCPUs (Intel Xeon).", "pydefect, finite-size charge corrections, 17 runs: 1 to 3 s each on 4 vCPUs (AMD EPYC), summing to 34 s.", "Its runs, timed or not, include those on the perfect crystal, and the semilocal search for the defect's structures."]}}